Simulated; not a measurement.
{"material": "Tm on InGaP₂(001)", "family": "semiconductors under one contact", "design": {"semiconductor": "InGaP2", "face": "(001)", "contact": "Tm"}, "name": "Tm on InGaP₂(001)", "semiconductor": "InGaP2", "semiconductor_face": "(001)", "contact": "Tm", "contact_structure": "hcp", "contact_space_group": "P6_3/mmc", "spin": "none, so any magnetic order is left out", "terminating_element": null, "segregated_element": null, "method": "Periodic cells of alternating semiconductor and contact, each with two interfaces and its own orientation of the contact, which takes the strain. The learned potential PET-MAD chose each cell's endings and arrangement. Our DFT code then relaxed all but the semiconductor's middle in r²SCAN (with that build's own PAW datasets, at 510 eV). That build's own runs of the bulk crystals set its energies and levels against tables of the crystals' lattices, energies of formation and HSE06 band edges. Those tables and the comparison with measurements were made beforehand, with older builds of our DFT code. A barrier joins r²SCAN's Fermi level to the bulk's HSE06 band edges through the electrostatic potential in that middle, with spin–orbit coupling in the valence edge. It and the interface energy are means of the cell's two interfaces. The interface energy is against the bulk semiconductor and the strained contact, whose strain energy is the learned potential's, at the chemical potentials given, which are in the middle of any range that is left free, and against the pure element for any added atoms. That with no reservoir has each cell at the potentials that favour it least, of those that the two crystals allow with the difference between the two mixed elements held as given. A relaxation has settled once its forces are under 0.12 eV/Å and the next step promises under 0.03 eV, or once they are under 0.35 eV/Å and two steps have gained under 0.03 eV.", "check_against_measurements": {"summary": "The calculated electron barriers were compared with 84 published values, for cleanly laid metals and a few silicides on 16 semiconductors, and their difference between two semiconductors under one contact was 0.42 eV off (root mean square), or 0.38 eV without two partly finished cases. Diamond, SiC, GaN and ZnO were then set aside, as their barriers had been 0.6 to 1.2 eV off in separate checks of changing the contact, and on the other eleven it was 0.30 eV off, against 0.58 eV for predicting none, with barriers that were 0.16 eV too low on average, and nearly 0.4 eV on ZnS, ZnTe and CdTe. The difference between two contacts on one III–V crystal was worse than predicting none, and so was that between two nitrides or other such compounds on Si or Ge. On Ge, counting a later comparison, six of the seven contacts that were calculated under 0.35 eV measure 0.49 to 0.60. The ordered alloys, InAs, GaSb, AlSb, AlP, BP, BAs, BeTe, CdSe, the polar faces of CdS, compound contacts on any of these but Si and Ge, hole barriers, interface energies and the effect of changing the face are unchecked.", "properties": {"electron barrier": {"bar": "missed, with an error in a change of 0.42 eV, against a bar of 0.40 and 1.50 for predicting no change, once two partly finished cases are counted", "least_change_taken_as_resolved": "0.45 eV"}}, "failed": {"a barrier's change between two contacts on one III–V crystal": "an error in a change of 0.22 eV, against a bar of 0.40 and 0.17 for predicting no change", "a barrier's change between two nitrides or other such compounds on Si or Ge": "an error in a change of 0.36 eV, against a bar of 0.40 and 0.26 for predicting no change"}}, "notes": ["the 4f electrons of Tm are held in the core, as for a trivalent atom", "every interface is clean and at 0 K; the search lets the outer 3 to 4 Å of each crystal mix, which for a reactive metal can take up most or all of the contact, as that may be only 11 Å thick", "the search is short and can miss the lowest arrangement, and the barriers have no image lowering or band bending", "the k-mesh is shifted to leave out the zone's centre, so states at a band's very edge aren't sampled; a negative barrier means that the Fermi level lies in the band, and its size is rough", "VASP supplied the band edges' small steps from the k-mesh to the true extrema, and the spin–orbit shift", "the learned potential was given Y in place of Tm", "the two mixed elements' chemical potentials differ as the energies of formation of InP and GaP do, or as nearly as the contact allows", "InGaP₂ is an ordered crystal, which stands for the alloy with equal parts"], "caution": "Some of these results are doubtful; see the notes after them.", "electron_barrier_eV": 0.47, "hole_barrier_eV": 1.27, "hse06_band_gap_eV": 1.73, "interface_energy_J_per_m2": null, "interface_energy_with_no_reservoir_J_per_m2": null, "values_are": "means over the cells", "cells_without_a_result": 0, "barrier_standard_error_eV": 0.15, "barrier_standard_error_is": "from the difference between a cell's two interfaces", "chemical_potentials_against_the_elements_eV": {"In": -0.35, "Ga": -0.64, "P": -0.35, "Tm": 0.0}, "cells": [{"contact_face": "(10-10)", "contact_strains_percent": [0.6, -2.5], "area_angstrom2": 96.1, "formula": "Ga23In24P55Tm49", "electron_barrier_eV": 0.49, "hole_barrier_eV": 1.25, "interface_energy_J_per_m2": null, "rough_electron_barriers_at_the_semiconductors_upper_and_lower_faces_from_the_field_in_its_middle_eV": [0.65, 0.32], "k_mesh": [4, 4, 1], "largest_force_eV_per_angstrom": 0.107, "relaxation_settled": true, "thickest_mixed_layer_angstrom": 6.4, "contact_atoms": 49, "contact_atoms_over_3.6_angstrom_from_the_semiconductors": 9, "structure_from_the_learned_potential": {"lattice_angstrom": [[4.002, 8.004, 0.0], [-8.004, 8.004, 0.0], [-1.164, 3.026, 39.403]], "species": ["Tm", "Tm", "Tm", "P", "P", "Tm", "Tm", "P", "Tm", "P", "Tm", "P", "Tm", "Tm", "Tm", "Tm", "P", "P", "Tm", "In", "In", "In", "In", "In", "In", "Tm", "Tm", "Tm", "P", "P", "P", "P", "P", "P", "Ga", "Ga", "Ga", "Ga", "Ga", "Ga", "P", "P", "P", "P", "P", "P", "In", "In", "In", "In", "In", "In", "P", "P", "P", "P", "P", "P", "Ga", "Ga", "Ga", "Ga", "Ga", "Ga", "P", "P", "P", "P", "P", "P", "In", "In", "In", "In", "In", "In", "P", "P", "P", "P", "P", "P", "Ga", "Ga", "Ga", "Ga", "Ga", "Ga", "P", "P", "P", "P", "P", "P", "In", "In", "In", "In", "In", "In", "P", "P", "P", "P", "P", "Ga", "Ga", "Tm", "Ga", "Tm", "Ga", "Tm", "Tm", "P", "Tm", "Tm", "P", "Ga", "P", "Tm", "P", "Tm", "Tm", "Tm", "P", "P", "P", "Tm", "Tm", "Tm", "Tm", "Tm", "Tm", "Tm", "Tm", "Tm", "Tm", "Tm", "Tm", "Tm", "Tm", "Tm", "Tm", "Tm", "Tm", "Tm", "Tm", "Tm", "Tm", "Tm", "Tm"], "cartesian_positions_angstrom": [[-4.763, 13.642, -16.306], [-1.744, 8.67, -15.9], [-4.917, 6.834, -15.74], [-6.354, 9.209, -15.362], [-3.354, 4.226, -15.54], [0.524, 3.685, -15.296], [1.684, 9.565, -14.818], [0.314, 6.661, -15.039], [-4.115, 10.585, -14.021], [-3.103, 13.483, -14.167], [-1.917, 5.638, -13.667], [-3.355, 7.914, -13.702], [-0.979, 12.124, -13.076], [-6.811, 8.034, -12.929], [2.163, 5.715, -12.869], [-0.715, 8.546, -12.54], [2.469, 8.378, -12.333], [-6.14, 10.9, -12.121], [-0.829, 2.869, -11.47], [-2.837, 10.695, -11.033], [-0.188, 5.979, -10.891], [-3.057, 5.426, -10.828], [0.149, 10.595, -10.484], [-2.106, 13.811, -10.274], [-5.939, 8.932, -10.059], [1.906, 7.998, -9.535], [1.963, 4.14, -9.338], [-1.913, 8.082, -8.99], [-0.068, 2.051, -8.674], [-3.99, 10.092, -8.598], [-4.102, 14.05, -8.538], [-4.059, 6.002, -8.452], [0.032, 6.061, -8.291], [0.016, 9.868, -8.075], [-3.993, 4.023, -7.064], [-4.155, 7.997, -7.078], [-3.953, 12.102, -7.046], [0.069, 0.039, -7.175], [-0.12, 3.953, -7.042], [0.131, 7.93, -6.738], [-2.002, 12.018, -5.743], [-6.049, 8.023, -5.752], [-6.024, 11.986, -5.788], [2.179, 7.999, -5.673], [-2.034, 4.004, -5.714], [-2.061, 7.996, -5.749], [-2.001, 10.005, -4.164], [-6.003, 6.003, -4.164], [-6.003, 10.005, -4.164], [2.001, 6.003, -4.164], [-2.001, 2.001, -4.164], [-2.001, 6.003, -4.164], [0.0, 10.005, -2.616], [-4.002, 6.003, -2.616], [-4.002, 10.005, -2.616], [-4.002, 14.007, -2.616], [0.0, 2.001, -2.616], [0.0, 6.003, -2.616], [-4.002, 4.002, -1.308], [-4.002, 8.004, -1.308], [-4.002, 12.006, -1.308], [0.0, 0.0, -1.308], [0.0, 4.002, -1.308], [0.0, 8.004, -1.308], [-2.001, 12.006, -0.0], [-6.003, 8.004, -0.0], [-6.003, 12.006, -0.0], [2.001, 8.004, -0.0], [-2.001, 4.002, -0.0], [-2.001, 8.004, -0.0], [-2.001, 10.005, 1.549], [-6.003, 6.003, 1.549], [-6.003, 10.005, 1.549], [2.001, 6.003, 1.549], [-2.001, 2.001, 1.549], [-2.001, 6.003, 1.549], [0.0, 10.005, 3.098], [-4.002, 6.003, 3.098], [-4.002, 10.005, 3.098], [-4.002, 14.007, 3.098], [0.0, 2.001, 3.098], [0.0, 6.003, 3.098], [-4.002, 4.002, 4.406], [-4.002, 8.004, 4.406], [-4.002, 12.006, 4.406], [0.0, 0.0, 4.406], [0.0, 4.002, 4.406], [0.0, 8.004, 4.406], [-2.003, 11.912, 5.689], [-6.022, 8.093, 5.766], [-6.003, 12.0, 5.709], [2.017, 8.046, 5.746], [-2.004, 3.951, 5.725], [-2.003, 7.989, 5.693], [-1.848, 13.944, 7.087], [-1.82, 5.995, 7.202], [2.231, 6.008, 7.22], [-6.431, 10.144, 7.393], [-2.218, 9.948, 7.263], [-1.953, 1.997, 7.406], [-3.883, 5.938, 8.77], [-4.288, 10.05, 8.824], [0.278, 5.941, 8.841], [-3.73, 13.984, 8.832], [-0.173, 9.821, 8.874], [-0.317, 2.74, 9.377], [-3.564, 12.052, 10.325], [-5.708, 7.805, 9.907], [-0.454, 11.915, 10.05], [-1.686, 5.366, 10.567], [0.098, 7.796, 10.415], [-2.361, 9.411, 10.614], [2.692, 6.48, 11.07], [0.013, 0.9, 11.048], [-2.488, 1.968, 11.697], [-6.357, 11.11, 11.55], [0.331, 5.338, 12.594], [-4.243, 8.096, 12.509], [-3.486, 13.596, 13.35], [-0.802, 13.121, 12.651], [-1.003, 10.282, 12.89], [-7.179, 8.284, 13.529], [-1.215, 7.538, 13.498], [-3.562, 10.86, 13.653], [-3.383, 5.346, 15.007], [2.081, 8.938, 14.59], [-6.23, 10.711, 14.641], [-0.897, 3.869, 14.674], [-0.16, 10.649, 15.416], [-5.826, 13.737, 14.668], [-4.155, 8.088, 15.542], [-2.249, 13.564, 15.998], [0.108, 1.112, 16.731], [-2.589, 5.788, 17.629], [-4.762, 11.198, 17.043], [0.622, 7.635, 16.888], [-4.779, 14.268, 18.774], [-2.738, 2.526, 18.796], [-5.201, 7.854, 18.906], [0.376, 4.303, 18.506], [-2.097, 9.333, 18.193], [-5.945, 4.499, 19.415], [-8.044, 9.15, 20.22], [-3.474, 5.769, 21.193], [-4.818, 10.924, 20.372], [-0.141, 7.308, 20.284], [-6.75, 6.741, 22.204], [-0.989, 3.884, 21.741], [-2.916, 8.709, 22.035], [-5.974, 13.402, 22.001], [-0.269, 10.594, 21.721]]}, "structure_relaxed_in_r2scan": {"lattice_angstrom": [[4.002, 8.004, 0.0], [-8.004, 8.004, 0.0], [-1.156, 3.621, 38.506]], "species": ["Tm", "Tm", "Tm", "P", "P", "Tm", "Tm", "P", "Tm", "P", "Tm", "P", "Tm", "Tm", "Tm", "Tm", "P", "P", "Tm", "In", "In", "In", "In", "In", "In", "Tm", "Tm", "Tm", "P", "P", "P", "P", "P", "P", "Ga", "Ga", "Ga", "Ga", "Ga", "Ga", "P", "P", "P", "P", "P", "P", "In", "In", "In", "In", "In", "In", "P", "P", "P", "P", "P", "P", "Ga", "Ga", "Ga", "Ga", "Ga", "Ga", "P", "P", "P", "P", "P", "P", "In", "In", "In", "In", "In", "In", "P", "P", "P", "P", "P", "P", "Ga", "Ga", "Ga", "Ga", "Ga", "Ga", "P", "P", "P", "P", "P", "P", "In", "In", "In", "In", "In", "In", "P", "P", "P", "P", "P", "Ga", "Ga", "Tm", "Ga", "Tm", "Ga", "Tm", "Tm", "P", "Tm", "Tm", "P", "Ga", "P", "Tm", "P", "Tm", "Tm", "Tm", "P", "P", "P", "Tm", "Tm", "Tm", "Tm", "Tm", "Tm", "Tm", "Tm", "Tm", "Tm", "Tm", "Tm", "Tm", "Tm", "Tm", "Tm", "Tm", "Tm", "Tm", "Tm", "Tm", "Tm", "Tm", "Tm"], "cartesian_positions_angstrom": [[-4.642, 12.948, -16.441], [-2.223, 8.272, -15.774], [-5.237, 6.358, -15.776], [-6.246, 8.91, -15.281], [-3.822, 3.881, -15.298], [0.38, 3.158, -14.984], [1.211, 9.515, -14.046], [-0.133, 7.146, -14.122], [-4.229, 10.424, -13.821], [-3.386, 13.292, -14.063], [-2.103, 5.303, -13.847], [-3.866, 7.449, -13.639], [-1.256, 12.135, -12.881], [-6.719, 7.742, -12.909], [2.046, 5.816, -13.006], [-1.756, 8.346, -12.252], [2.822, 8.247, -12.07], [-6.311, 11.082, -12.246], [-0.776, 2.789, -11.336], [-2.87, 10.845, -10.696], [-0.182, 6.046, -10.818], [-3.039, 5.375, -10.822], [0.109, 10.354, -10.769], [-2.155, 13.806, -10.189], [-4.601, 8.354, -10.808], [1.936, 7.959, -9.479], [2.013, 3.915, -9.508], [-1.93, 8.021, -8.874], [-0.053, 2.122, -8.644], [-4.057, 10.134, -8.446], [-4.149, 14.041, -8.521], [-4.036, 5.942, -8.428], [0.108, 6.035, -8.222], [0.106, 9.817, -8.214], [-3.984, 3.953, -7.072], [-4.165, 8.009, -7.058], [-3.978, 12.088, -7.0], [0.091, 0.096, -7.214], [-0.112, 3.941, -7.041], [0.152, 7.931, -6.744], [-1.982, 12.019, -5.73], [-6.064, 8.013, -5.74], [-6.041, 11.998, -5.738], [2.196, 8.014, -5.666], [-2.037, 3.997, -5.694], [-2.045, 8.001, -5.731], [-2.001, 10.005, -4.164], [-6.003, 6.003, -4.164], [-6.003, 10.005, -4.164], [2.001, 6.003, -4.164], [-2.001, 2.001, -4.164], [-2.001, 6.003, -4.164], [0.0, 10.005, -2.616], [-4.002, 6.003, -2.616], [-4.002, 10.005, -2.616], [-4.002, 14.007, -2.616], [0.0, 2.001, -2.616], [0.0, 6.003, -2.616], [-4.002, 4.002, -1.308], [-4.002, 8.004, -1.308], [-4.002, 12.006, -1.308], [0.0, 0.0, -1.308], [0.0, 4.002, -1.308], [0.0, 8.004, -1.308], [-2.001, 12.006, 0.0], [-6.003, 8.004, 0.0], [-6.003, 12.006, 0.0], [2.001, 8.004, 0.0], [-2.001, 4.002, 0.0], [-2.001, 8.004, 0.0], [-2.001, 10.005, 1.549], [-6.003, 6.003, 1.549], [-6.003, 10.005, 1.549], [2.001, 6.003, 1.549], [-2.001, 2.001, 1.549], [-2.001, 6.003, 1.549], [0.0, 10.005, 3.098], [-4.002, 6.003, 3.098], [-4.002, 10.005, 3.098], [-4.002, 14.007, 3.098], [0.0, 2.001, 3.098], [0.0, 6.003, 3.098], [-4.002, 4.002, 4.406], [-4.002, 8.004, 4.406], [-4.002, 12.006, 4.406], [0.0, 0.0, 4.406], [0.0, 4.002, 4.406], [0.0, 8.004, 4.406], [-2.01, 11.944, 5.694], [-6.024, 8.115, 5.758], [-5.991, 12.002, 5.712], [2.024, 8.041, 5.751], [-2.002, 3.934, 5.704], [-2.013, 8.018, 5.676], [-1.865, 13.985, 7.106], [-1.843, 5.992, 7.144], [2.223, 6.003, 7.254], [-6.403, 10.161, 7.435], [-2.243, 9.962, 7.268], [-1.948, 1.996, 7.427], [-3.862, 5.916, 8.743], [-4.26, 9.963, 8.88], [0.182, 5.969, 8.741], [-3.73, 13.97, 8.901], [-0.168, 9.889, 8.807], [-0.302, 2.77, 9.356], [-3.454, 12.054, 10.38], [-5.58, 7.728, 9.927], [-0.363, 11.941, 10.04], [-1.669, 5.461, 10.607], [0.168, 7.86, 10.204], [-2.252, 9.449, 10.615], [2.837, 6.597, 11.139], [0.176, 0.903, 11.121], [-2.377, 2.058, 11.629], [-6.257, 11.08, 11.351], [0.572, 5.312, 12.316], [-3.97, 7.916, 12.41], [-3.29, 13.562, 13.24], [-0.62, 13.042, 12.713], [-0.936, 10.349, 12.804], [-6.638, 8.183, 13.455], [-0.439, 7.677, 13.05], [-3.556, 10.801, 13.492], [-3.661, 5.047, 15.217], [1.932, 8.425, 14.236], [-6.421, 10.797, 14.269], [-1.017, 4.494, 14.471], [0.062, 10.386, 15.291], [-5.697, 13.597, 14.5], [-3.095, 7.688, 15.163], [-2.321, 13.134, 15.977], [-0.372, 1.332, 16.179], [-2.913, 5.444, 17.802], [-5.007, 10.865, 16.59], [0.372, 7.39, 16.589], [-4.749, 14.229, 18.205], [-2.978, 2.195, 18.794], [-5.289, 7.737, 18.334], [0.245, 4.323, 18.109], [-2.253, 9.382, 17.863], [-5.973, 4.289, 19.39], [-7.933, 9.261, 19.531], [-3.73, 5.816, 21.132], [-5.009, 11.04, 19.674], [-0.685, 7.269, 19.947], [-6.942, 6.829, 21.428], [-1.234, 3.846, 21.307], [-3.464, 8.905, 21.121], [-6.124, 13.531, 21.12], [-0.521, 10.382, 21.818]]}}, {"contact_face": "(10-10)", "contact_strains_percent": [6.0, 2.8], "area_angstrom2": 64.1, "formula": "Ga16In16P38Tm29", "electron_barrier_eV": 0.41, "hole_barrier_eV": 1.32, "interface_energy_J_per_m2": null, "rough_electron_barriers_at_the_semiconductors_upper_and_lower_faces_from_the_field_in_its_middle_eV": [0.53, 0.29], "k_mesh": [6, 2, 1], "largest_force_eV_per_angstrom": 0.058, "relaxation_settled": true, "thickest_mixed_layer_angstrom": 6.1, "contact_atoms": 29, "contact_atoms_over_3.6_angstrom_from_the_semiconductors": 4, "structure_from_the_learned_potential": {"lattice_angstrom": [[4.002, 4.002, 0.0], [-8.004, 8.004, 0.0], [-1.69, 0.555, 37.572]], "species": ["Tm", "Tm", "P", "P", "Tm", "P", "P", "Tm", "Tm", "In", "In", "P", "Tm", "In", "In", "Tm", "Tm", "Tm", "P", "P", "P", "P", "Ga", "Ga", "Ga", "Ga", "P", "P", "P", "P", "In", "In", "In", "In", "P", "P", "P", "P", "Ga", "Ga", "Ga", "Ga", "P", "P", "P", "P", "In", "In", "In", "In", "P", "P", "P", "P", "Ga", "Ga", "Ga", "Ga", "P", "P", "P", "P", "In", "In", "In", "In", "P", "P", "P", "P", "Ga", "Ga", "Tm", "Ga", "Ga", "Tm", "Tm", "Tm", "P", "P", "Tm", "P", "P", "Tm", "P", "Tm", "Tm", "Tm", "Tm", "Tm", "Tm", "Tm", "Tm", "Tm", "Tm", "Tm", "Tm", "Tm", "Tm"], "cartesian_positions_angstrom": [[-4.355, 10.047, -17.173], [1.401, 4.18, -17.193], [-3.127, 8.724, -15.22], [-0.285, 5.908, -15.888], [-1.563, 7.159, -13.651], [-3.602, 5.204, -13.894], [-6.283, 7.867, -13.448], [-4.412, 10.004, -13.175], [1.069, 4.533, -13.711], [-2.019, 3.741, -12.496], [0.073, 1.551, -12.15], [-2.87, 8.461, -11.553], [-4.772, 6.351, -11.617], [0.02, 5.85, -11.16], [-5.899, 8.847, -10.02], [2.204, 4.077, -9.616], [-2.014, 7.858, -9.11], [-1.946, 3.967, -9.267], [-4.01, 5.893, -8.6], [0.102, 5.937, -8.466], [0.039, 2.067, -8.51], [-3.94, 10.048, -8.53], [0.037, 8.083, -6.927], [-4.219, 8.094, -7.132], [0.07, -0.014, -7.084], [0.101, 3.908, -6.955], [-2.064, 7.99, -5.803], [-6.04, 7.995, -5.706], [2.076, 4.01, -5.721], [-1.954, 4.008, -5.721], [-2.001, 6.003, -4.164], [-6.003, 6.003, -4.164], [2.001, 2.001, -4.164], [2.001, 6.003, -4.164], [0.0, 6.003, -2.616], [-4.002, 6.003, -2.616], [-4.002, 10.005, -2.616], [0.0, 2.001, -2.616], [0.0, 8.004, -1.308], [-4.002, 8.004, -1.308], [0.0, 0.0, -1.308], [0.0, 4.002, -1.308], [-2.001, 8.004, -0.0], [-6.003, 8.004, -0.0], [2.001, 4.002, -0.0], [-2.001, 4.002, -0.0], [-2.001, 6.003, 1.549], [-6.003, 6.003, 1.549], [2.001, 2.001, 1.549], [2.001, 6.003, 1.549], [0.0, 6.003, 3.098], [-4.002, 6.003, 3.098], [-4.002, 10.005, 3.098], [0.0, 2.001, 3.098], [0.0, 8.004, 4.406], [-4.002, 8.004, 4.406], [0.0, 0.0, 4.406], [0.0, 4.002, 4.406], [-1.985, 7.94, 5.646], [-5.994, 7.954, 5.794], [1.996, 4.042, 5.708], [-2.02, 4.014, 5.739], [-5.957, 5.847, 7.294], [1.974, 2.066, 7.232], [1.914, 6.022, 7.287], [-2.07, 6.013, 7.312], [-0.051, 2.12, 8.802], [-0.085, 6.298, 8.932], [-4.026, 6.539, 9.047], [-4.204, 10.504, 9.179], [-2.858, 8.574, 9.467], [0.015, 4.164, 10.003], [-6.353, 8.416, 10.31], [2.331, 3.387, 10.774], [-4.764, 5.095, 10.927], [-2.136, 2.41, 11.029], [-1.992, 6.251, 11.451], [-3.699, 9.731, 12.221], [-4.898, 7.15, 12.548], [-0.294, 0.664, 12.465], [0.839, 3.29, 13.08], [0.156, 6.032, 13.204], [-1.823, 4.065, 13.242], [-4.371, 4.674, 13.885], [-5.146, 10.172, 14.802], [-6.752, 7.778, 14.852], [-1.652, 1.801, 14.864], [3.384, 1.29, 17.418], [-1.113, 5.319, 15.548], [-3.36, 7.829, 15.089], [0.174, 0.412, 18.611], [-2.424, 2.859, 18.236], [-5.078, 5.736, 17.565], [0.977, 3.375, 17.023], [-1.919, 6.551, 18.489], [-3.682, 8.131, 20.298], [-1.258, 1.771, 22.032], [-3.942, 4.427, 21.544], [-6.78, 7.246, 22.025]]}, "structure_relaxed_in_r2scan": {"lattice_angstrom": [[4.002, 4.002, 0.0], [-8.004, 8.004, 0.0], [-1.254, 1.254, 36.843]], "species": ["Tm", "Tm", "P", "P", "Tm", "P", "P", "Tm", "Tm", "In", "In", "P", "Tm", "In", "In", "Tm", "Tm", "Tm", "P", "P", "P", "P", "Ga", "Ga", "Ga", "Ga", "P", "P", "P", "P", "In", "In", "In", "In", "P", "P", "P", "P", "Ga", "Ga", "Ga", "Ga", "P", "P", "P", "P", "In", "In", "In", "In", "P", "P", "P", "P", "Ga", "Ga", "Ga", "Ga", "P", "P", "P", "P", "In", "In", "In", "In", "P", "P", "P", "P", "Ga", "Ga", "Tm", "Ga", "Ga", "Tm", "Tm", "Tm", "P", "P", "Tm", "P", "P", "Tm", "P", "Tm", "Tm", "Tm", "Tm", "Tm", "Tm", "Tm", "Tm", "Tm", "Tm", "Tm", "Tm", "Tm", "Tm"], "cartesian_positions_angstrom": [[-4.749, 9.547, -16.811], [0.916, 3.965, -17.032], [-3.263, 8.17, -15.117], [-0.45, 5.357, -15.177], [-1.86, 6.709, -13.313], [-3.858, 4.738, -13.512], [-6.554, 7.402, -13.427], [-4.595, 9.454, -13.177], [0.907, 3.977, -13.302], [-2.0, 2.971, -12.647], [0.262, 1.05, -11.729], [-3.216, 8.12, -11.352], [-5.122, 5.99, -11.489], [-0.056, 5.682, -10.988], [-5.619, 8.494, -9.569], [2.186, 3.838, -9.494], [-2.124, 7.327, -9.074], [-1.77, 3.653, -9.514], [-3.947, 5.237, -9.004], [0.186, 5.794, -8.358], [0.129, 2.052, -8.394], [-3.692, 10.34, -8.525], [0.051, 7.928, -7.032], [-4.145, 8.351, -7.192], [0.124, 0.089, -6.987], [0.062, 3.893, -6.912], [-2.036, 7.988, -5.825], [-5.942, 8.036, -5.674], [2.081, 4.005, -5.694], [-1.988, 4.007, -5.71], [-2.001, 6.003, -4.164], [-6.003, 6.003, -4.164], [2.001, 2.001, -4.164], [2.001, 6.003, -4.164], [0.0, 6.003, -2.616], [-4.002, 6.003, -2.616], [-4.002, 10.005, -2.616], [0.0, 2.001, -2.616], [0.0, 8.004, -1.308], [-4.002, 8.004, -1.308], [0.0, 0.0, -1.308], [0.0, 4.002, -1.308], [-2.001, 8.004, 0.0], [-6.003, 8.004, 0.0], [2.001, 4.002, 0.0], [-2.001, 4.002, 0.0], [-2.001, 6.003, 1.549], [-6.003, 6.003, 1.549], [2.001, 2.001, 1.549], [2.001, 6.003, 1.549], [0.0, 6.003, 3.098], [-4.002, 6.003, 3.098], [-4.002, 10.005, 3.098], [0.0, 2.001, 3.098], [0.0, 8.004, 4.406], [-4.002, 8.004, 4.406], [0.0, 0.0, 4.406], [0.0, 4.002, 4.406], [-1.994, 7.944, 5.657], [-5.986, 7.95, 5.782], [1.997, 4.025, 5.69], [-2.023, 4.04, 5.738], [-5.917, 5.864, 7.324], [2.009, 2.05, 7.238], [1.917, 6.016, 7.253], [-2.133, 6.025, 7.364], [-0.031, 2.049, 8.767], [-0.071, 6.229, 8.89], [-4.07, 6.512, 9.17], [-4.252, 10.413, 9.205], [-2.81, 8.526, 9.454], [-0.036, 4.123, 10.002], [-6.373, 8.361, 10.284], [2.273, 3.325, 10.753], [-4.919, 5.032, 11.073], [-2.082, 2.292, 10.809], [-2.208, 6.298, 11.612], [-3.8, 9.763, 12.226], [-4.999, 7.128, 12.508], [-0.308, 0.648, 12.376], [0.718, 3.273, 12.997], [0.259, 6.091, 12.993], [-2.187, 3.749, 13.043], [-4.562, 4.672, 14.073], [-5.266, 10.25, 14.664], [-6.789, 7.83, 14.727], [-1.664, 1.714, 14.876], [3.541, 1.521, 17.188], [-1.235, 5.146, 15.094], [-3.522, 7.76, 14.809], [0.052, 0.719, 18.253], [-2.362, 3.32, 17.981], [-5.007, 6.189, 17.689], [0.969, 3.514, 16.826], [-1.676, 7.033, 17.377], [-3.135, 8.096, 19.911], [-1.17, 2.07, 21.435], [-3.801, 4.718, 21.096], [-6.476, 7.378, 21.429]]}}, {"contact_face": "(10-10)", "contact_strains_percent": [2.8, -4.6], "area_angstrom2": 96.1, "formula": "Ga24In24P55Tm49", "electron_barrier_eV": 0.5, "hole_barrier_eV": 1.23, "interface_energy_J_per_m2": null, "rough_electron_barriers_at_the_semiconductors_upper_and_lower_faces_from_the_field_in_its_middle_eV": [0.9, 0.1], "depth_of_the_deepest_atom_whose_bonding_differs_from_the_bulks_angstrom": 4.3, "k_mesh": [6, 2, 1], "largest_force_eV_per_angstrom": 0.049, "relaxation_settled": true, "thickest_mixed_layer_angstrom": 7.1, "contact_atoms": 49, "contact_atoms_over_3.6_angstrom_from_the_semiconductors": 9, "structure_from_the_learned_potential": {"lattice_angstrom": [[4.002, 4.002, 0.0], [-12.006, 12.006, 0.0], [-2.791, 2.001, 39.001]], "species": ["Tm", "Tm", "P", "P", "Tm", "Tm", "P", "Tm", "P", "Tm", "P", "Tm", "Tm", "Tm", "Tm", "P", "P", "In", "Tm", "In", "In", "In", "In", "In", "Tm", "Tm", "Tm", "P", "P", "P", "P", "P", "P", "Ga", "Ga", "Ga", "Ga", "Ga", "Ga", "P", "P", "P", "P", "P", "P", "In", "In", "In", "In", "In", "In", "P", "P", "P", "P", "P", "P", "Ga", "Ga", "Ga", "Ga", "Ga", "Ga", "P", "P", "P", "P", "P", "P", "In", "In", "In", "In", "In", "In", "P", "P", "P", "P", "P", "P", "Ga", "Ga", "Ga", "Ga", "Ga", "Ga", "P", "P", "P", "P", "P", "P", "In", "In", "In", "In", "In", "In", "P", "P", "P", "P", "P", "Tm", "Tm", "Ga", "Tm", "Ga", "Ga", "Ga", "P", "Tm", "Tm", "P", "Ga", "Ga", "Tm", "Tm", "P", "Tm", "P", "Tm", "Tm", "P", "P", "P", "Tm", "Tm", "Tm", "Tm", "Tm", "Tm", "Tm", "Tm", "Tm", "Tm", "Tm", "Tm", "Tm", "Tm", "Tm", "Tm", "Tm", "Tm", "Tm", "Tm", "Tm", "Tm", "Tm", "Tm", "Tm"], "cartesian_positions_angstrom": [[-3.476, 9.085, -15.49], [1.754, 6.774, -17.134], [-0.741, 8.508, -17.067], [0.292, 5.995, -14.992], [-5.805, 11.656, -14.957], [-0.64, 8.33, -13.946], [-8.713, 12.224, -14.599], [-7.002, 14.634, -13.872], [-3.07, 6.659, -14.176], [2.488, 5.435, -13.6], [-5.718, 9.135, -13.737], [-1.151, 4.919, -12.958], [-7.621, 10.75, -12.344], [-7.477, 7.06, -12.681], [1.746, 1.979, -12.944], [-5.568, 12.79, -12.294], [3.917, 4.0, -11.665], [0.676, 7.027, -11.249], [-3.962, 7.686, -11.889], [-8.013, 13.478, -11.036], [-0.422, 2.822, -10.834], [-6.093, 9.126, -10.148], [-1.968, 5.752, -10.017], [-2.028, 9.862, -10.106], [-5.766, 12.166, -9.39], [2.046, 4.116, -9.468], [-10.186, 12.081, -9.493], [0.029, 1.977, -8.401], [-7.972, 14.065, -8.406], [-4.075, 9.965, -8.44], [0.119, 5.97, -8.46], [-7.999, 10.204, -8.535], [-4.044, 5.967, -8.452], [-7.883, 8.027, -7.039], [-7.962, 12.065, -6.966], [-3.998, 3.95, -7.111], [-3.98, 7.956, -7.086], [-0.024, 0.028, -6.898], [-0.114, 4.044, -7.051], [-5.938, 12.017, -5.752], [-9.982, 12.004, -5.715], [-1.99, 7.999, -5.756], [-5.952, 8.015, -5.731], [1.942, 3.992, -5.729], [-2.043, 3.978, -5.714], [-6.003, 10.005, -4.164], [-10.005, 10.005, -4.164], [-2.001, 6.003, -4.164], [-6.003, 6.003, -4.164], [-10.005, 14.007, -4.164], [-2.001, 2.001, -4.164], [-4.002, 10.005, -2.616], [-8.004, 10.005, -2.616], [0.0, 6.003, -2.616], [-4.002, 6.003, -2.616], [-8.004, 14.007, -2.616], [0.0, 2.001, -2.616], [-8.004, 8.004, -1.308], [-8.004, 12.006, -1.308], [-4.002, 4.002, -1.308], [-4.002, 8.004, -1.308], [0.0, 0.0, -1.308], [0.0, 4.002, -1.308], [-6.003, 12.006, -0.0], [-10.005, 12.006, -0.0], [-2.001, 8.004, -0.0], [-6.003, 8.004, -0.0], [2.001, 4.002, -0.0], [-2.001, 4.002, -0.0], [-6.003, 10.005, 1.549], [-10.005, 10.005, 1.549], [-2.001, 6.003, 1.549], [-6.003, 6.003, 1.549], [-10.005, 14.007, 1.549], [-2.001, 2.001, 1.549], [-4.002, 10.005, 3.098], [-8.004, 10.005, 3.098], [0.0, 6.003, 3.098], [-4.002, 6.003, 3.098], [-8.004, 14.007, 3.098], [0.0, 2.001, 3.098], [-8.004, 8.004, 4.406], [-8.004, 12.006, 4.406], [-4.002, 4.002, 4.406], [-4.002, 8.004, 4.406], [0.0, 0.0, 4.406], [0.0, 4.002, 4.406], [-6.024, 12.035, 5.748], [-9.988, 12.029, 5.769], [-2.021, 8.049, 5.753], [-6.019, 7.966, 5.675], [2.046, 3.935, 5.748], [-2.004, 3.984, 5.715], [-2.191, 5.98, 7.204], [-5.553, 9.949, 7.182], [-2.452, 10.086, 7.338], [-9.945, 10.054, 7.342], [-1.824, 1.959, 7.235], [-9.802, 13.987, 7.409], [0.052, 6.074, 8.581], [-7.868, 13.682, 9.078], [-7.854, 9.487, 8.883], [0.136, 2.073, 8.843], [-3.552, 6.295, 9.39], [-1.466, 8.209, 9.671], [-6.048, 11.643, 9.931], [-0.138, 4.201, 10.001], [-5.811, 7.86, 9.966], [1.468, 6.656, 10.456], [-8.686, 14.303, 11.29], [-8.617, 10.009, 11.038], [-3.94, 9.761, 10.959], [-2.47, 5.386, 11.868], [0.158, 1.659, 11.562], [-0.453, 7.373, 12.179], [-7.854, 11.955, 12.31], [-7.833, 7.791, 12.133], [-5.913, 9.523, 13.418], [-2.287, 9.247, 13.162], [-3.94, 6.918, 13.85], [1.061, 5.034, 12.858], [-1.098, 3.434, 13.558], [-9.825, 9.556, 13.596], [-9.338, 13.901, 14.218], [-11.428, 11.937, 13.823], [-7.913, 7.372, 14.505], [-7.902, 11.455, 14.735], [-3.421, 4.134, 14.976], [-0.819, 1.552, 15.52], [-5.607, 6.814, 16.073], [-7.943, 9.292, 16.528], [-10.494, 11.616, 16.574], [-4.747, 10.002, 17.016], [-7.355, 12.572, 17.371], [1.902, 2.929, 17.876], [-0.199, 4.831, 16.205], [-2.393, 7.323, 16.417], [-6.559, 7.661, 19.352], [-9.2, 10.264, 19.608], [0.212, 0.551, 19.808], [-1.828, 2.684, 18.437], [-4.063, 5.095, 18.546], [-5.777, 10.913, 20.212], [-8.312, 13.283, 20.68], [1.264, 3.3, 21.766], [-0.692, 5.658, 19.738], [-3.278, 8.344, 19.62], [-8.306, 9.191, 22.986], [-10.831, 11.883, 22.877], [-1.959, 2.446, 22.274], [-1.831, 5.633, 22.984], [-4.825, 7.984, 22.471]]}, "structure_relaxed_in_r2scan": {"lattice_angstrom": [[4.002, 4.002, 0.0], [-12.006, 12.006, 0.0], [-2.54, 2.663, 38.243]], "species": ["Tm", "Tm", "P", "P", "Tm", "Tm", "P", "Tm", "P", "Tm", "P", "Tm", "Tm", "Tm", "Tm", "P", "P", "In", "Tm", "In", "In", "In", "In", "In", "Tm", "Tm", "Tm", "P", "P", "P", "P", "P", "P", "Ga", "Ga", "Ga", "Ga", "Ga", "Ga", "P", "P", "P", "P", "P", "P", "In", "In", "In", "In", "In", "In", "P", "P", "P", "P", "P", "P", "Ga", "Ga", "Ga", "Ga", "Ga", "Ga", "P", "P", "P", "P", "P", "P", "In", "In", "In", "In", "In", "In", "P", "P", "P", "P", "P", "P", "Ga", "Ga", "Ga", "Ga", "Ga", "Ga", "P", "P", "P", "P", "P", "P", "In", "In", "In", "In", "In", "In", "P", "P", "P", "P", "P", "Tm", "Tm", "Ga", "Tm", "Ga", "Ga", "Ga", "P", "Tm", "Tm", "P", "Ga", "Ga", "Tm", "Tm", "P", "Tm", "P", "Tm", "Tm", "P", "P", "P", "Tm", "Tm", "Tm", "Tm", "Tm", "Tm", "Tm", "Tm", "Tm", "Tm", "Tm", "Tm", "Tm", "Tm", "Tm", "Tm", "Tm", "Tm", "Tm", "Tm", "Tm", "Tm", "Tm", "Tm", "Tm"], "cartesian_positions_angstrom": [[-3.465, 9.096, -15.097], [1.505, 6.87, -16.774], [-1.028, 8.631, -16.479], [0.106, 5.781, -14.853], [-5.762, 11.624, -14.86], [-0.655, 8.212, -13.749], [-8.46, 12.074, -14.273], [-6.857, 14.668, -13.978], [-3.206, 6.607, -13.957], [2.554, 5.412, -13.703], [-5.73, 9.175, -13.504], [-1.304, 4.877, -12.847], [-7.534, 10.755, -12.083], [-7.477, 7.128, -12.499], [1.893, 1.956, -13.084], [-5.547, 12.883, -12.168], [4.065, 4.079, -11.752], [0.826, 6.892, -11.298], [-4.002, 7.682, -11.728], [-8.073, 13.535, -11.058], [-0.183, 2.812, -11.002], [-5.993, 9.183, -9.948], [-1.984, 5.818, -10.005], [-2.077, 9.882, -9.999], [-5.769, 12.244, -9.38], [2.146, 4.19, -9.586], [-10.176, 12.165, -9.505], [0.062, 1.957, -8.431], [-7.954, 14.068, -8.453], [-4.066, 10.074, -8.3], [0.142, 5.958, -8.498], [-8.03, 10.181, -8.537], [-4.032, 6.003, -8.389], [-7.942, 8.107, -6.968], [-7.985, 12.066, -7.01], [-3.967, 3.947, -7.121], [-3.978, 7.991, -7.04], [-0.012, 0.046, -6.928], [-0.06, 4.004, -7.088], [-6.004, 12.026, -5.723], [-9.982, 12.009, -5.723], [-1.965, 7.995, -5.748], [-5.973, 8.024, -5.71], [1.961, 3.986, -5.73], [-2.003, 3.997, -5.738], [-6.003, 10.005, -4.164], [-10.005, 10.005, -4.164], [-2.001, 6.003, -4.164], [-6.003, 6.003, -4.164], [-10.005, 14.007, -4.164], [-2.001, 2.001, -4.164], [-4.002, 10.005, -2.616], [-8.004, 10.005, -2.616], [0.0, 6.003, -2.616], [-4.002, 6.003, -2.616], [-8.004, 14.007, -2.616], [0.0, 2.001, -2.616], [-8.004, 8.004, -1.308], [-8.004, 12.006, -1.308], [-4.002, 4.002, -1.308], [-4.002, 8.004, -1.308], [0.0, 0.0, -1.308], [0.0, 4.002, -1.308], [-6.003, 12.006, 0.0], [-10.005, 12.006, 0.0], [-2.001, 8.004, 0.0], [-6.003, 8.004, 0.0], [2.001, 4.002, 0.0], [-2.001, 4.002, 0.0], [-6.003, 10.005, 1.549], [-10.005, 10.005, 1.549], [-2.001, 6.003, 1.549], [-6.003, 6.003, 1.549], [-10.005, 14.007, 1.549], [-2.001, 2.001, 1.549], [-4.002, 10.005, 3.098], [-8.004, 10.005, 3.098], [0.0, 6.003, 3.098], [-4.002, 6.003, 3.098], [-8.004, 14.007, 3.098], [0.0, 2.001, 3.098], [-8.004, 8.004, 4.406], [-8.004, 12.006, 4.406], [-4.002, 4.002, 4.406], [-4.002, 8.004, 4.406], [0.0, 0.0, 4.406], [0.0, 4.002, 4.406], [-6.013, 12.004, 5.714], [-9.979, 12.017, 5.75], [-2.033, 8.072, 5.75], [-6.026, 7.954, 5.659], [2.042, 3.912, 5.729], [-2.005, 3.995, 5.704], [-2.198, 5.999, 7.22], [-5.54, 9.928, 7.164], [-2.541, 10.1, 7.37], [-9.84, 10.012, 7.31], [-1.823, 1.95, 7.191], [-9.792, 13.953, 7.423], [0.054, 6.114, 8.592], [-7.778, 13.618, 8.991], [-7.766, 9.471, 8.857], [0.112, 2.054, 8.837], [-3.511, 6.322, 9.454], [-1.465, 8.252, 9.623], [-5.962, 11.607, 9.922], [-0.078, 4.226, 9.962], [-5.785, 7.825, 9.937], [1.529, 6.822, 10.391], [-8.541, 13.998, 11.201], [-8.548, 9.954, 11.005], [-3.928, 9.74, 10.899], [-2.504, 5.449, 11.891], [0.099, 1.853, 11.529], [-0.513, 7.445, 12.102], [-7.564, 11.742, 12.317], [-7.72, 7.762, 12.092], [-5.759, 9.407, 13.357], [-2.247, 9.344, 13.071], [-4.009, 6.922, 13.738], [0.949, 5.134, 12.674], [-1.17, 3.446, 13.411], [-9.723, 9.531, 13.532], [-9.211, 13.832, 14.046], [-11.299, 11.888, 13.537], [-7.848, 7.332, 14.47], [-7.836, 11.346, 14.668], [-3.415, 4.01, 14.918], [-0.749, 1.438, 15.199], [-5.566, 6.753, 16.069], [-7.879, 9.22, 16.464], [-10.452, 11.606, 16.428], [-4.638, 9.904, 16.869], [-7.286, 12.567, 17.088], [1.877, 2.866, 17.664], [-0.096, 4.672, 15.789], [-2.392, 7.186, 16.054], [-6.535, 7.597, 19.172], [-9.209, 10.376, 19.298], [0.147, 0.587, 19.7], [-1.832, 2.484, 17.937], [-4.116, 4.797, 18.308], [-5.82, 11.076, 19.812], [-8.332, 13.332, 20.238], [1.063, 3.574, 21.368], [-0.742, 5.379, 19.032], [-3.16, 7.861, 19.191], [-8.075, 9.892, 22.562], [-10.323, 12.3, 22.622], [-2.517, 3.048, 21.217], [-1.752, 6.143, 22.262], [-4.707, 8.764, 21.934]]}}], "notes_on_the_results": {"why_null": "Values of interface_energy_J_per_m2 and interface_energy_with_no_reservoir_J_per_m2 that aren't known to be sound are left out.", "notes": ["in cells 1, 2 and 3 the two interfaces together are rich in the semiconductor's anions, as the search could choose among a face's endings and add atoms; a real contact with fewer to draw on could have another barrier", "at electron barriers under 0.15 eV the Fermi level is inside r²SCAN's own conduction band, whose electrons may hold the barrier up", "in all of its cells the two crystals have mixed, so the interface isn't abrupt: the barrier there is that of the mixed layer found, and not of the contact's own crystal and face, and the interface energy includes the heat of that reaction, as far as this thin cell and short search let it go", "the search could add or remove atoms at the chemical potentials given, as if from a reservoir", "in cell 3 the thin contact has sheared, changed its structure or lost its order, as most atoms in its middle have left its crystal's sites, and the interface energy includes what that gained", "the learned potential has this contact's own cell up to 4% from r²SCAN's, so its choice of cells, and the strain energy that the interface energy rests on, are less sure", "along (001) this ordered alloy is a stack of pure planes, and the search tried only three of each face's four endings, so which parent compound's layer meets the contact, and a surplus of up to a plane, may come from that limit or from only a slight preference"]}, "run_times": ["structure search with the learned potential PET-MAD, 3 runs (99 to 152 atoms): 349 to 520 s each on 16 vCPUs (Intel Xeon).", "r²SCAN relaxation of a contact's cell in our DFT code (151 atoms): 290 s on 32 vCPUs (AMD EPYC).", "r²SCAN single point of a contact's cell in our DFT code, 2 runs (151 to 152 atoms): 135 to 229 s each on 32 vCPUs (Intel Xeon).", "r²SCAN single point of the bulk semiconductor in our DFT code (4 atoms): 9 s on 16 vCPUs (Intel Xeon).", "r²SCAN single points of the bulk references in our DFT code (4 atoms): 4 s on 8 vCPUs (AMD EPYC).", "r²SCAN single points of the bulk references in our DFT code, 4 runs (1 to 4 atoms): 5 to 6 s each on 16 vCPUs (AMD EPYC).", "r²SCAN relaxation of a contact's cell in our DFT code, 2 runs (99 to 152 atoms): 485 to 977 s each on 16 vCPUs (AMD EPYC, Intel Xeon).", "r²SCAN single point of a contact's cell in our DFT code (99 atoms): 56 s on 16 vCPUs (Intel Xeon)."]}